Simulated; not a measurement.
{"formula": "Ba2MgZrS5", "space_group": "Cmc2_1", "property": "Pockels effect", "method": {"name": "r²SCAN perturbation theory for χ⁽²⁾, the Raman tensors and the Born charges, and r²SCAN+rVV10 finite displacements for the vibrations at Γ, in a clamped cell at 0 K and at low optical frequency", "program": "The DFT code, with our own scripts for combining those by Veithen, Gonze and Ghosez's formula", "known_error": "In our tests on three crystals whose gaps in r²SCAN are under 1.5 eV, CdSe's r was 0.9 times the measured one, GaAs's 1.4 times, and CuCl's had the wrong sign."}, "notes": ["r is in Voigt's notation, with x, y and z along a, b and c. Symmetry gives the entries that aren't listed, and all change sign in the inverted crystal.", "Each largest value is over all polarisations of the light and directions of the field. The field's sense, which isn't given, is the one that makes r positive, and its parts' signs follow that.", "A field E changes the refractive index n by −n³rE/2.", "The remaining notes are on the crystal's structure and ground state.", "The gap in r²SCAN+rVV10 is typically 20 to 30% too narrow, by our tests."], "values": {"largest_r_pm_per_V": 2.38, "largest_n3r_pm_per_V": 31.3, "largest_n3r_over_the_permittivity_along_the_field_pm_per_V": 1.45, "of_the_largest_r": {"light_polarised": "at θ = 47° from z and φ = 0° from x", "field": "at θ = 64° from z and φ = 0° from x", "electrons_part_pm_per_V": 0.56, "ions_part_pm_per_V": 1.82, "clamped_permittivity_along_the_field": 52.5, "vibrations_that_give_most": [{"frequency_cm-1": 52, "part_pm_per_V": 1.92, "kinetic_energy": "80% on Zr and 17% on Ba"}, {"frequency_cm-1": 100, "part_pm_per_V": -1.04, "kinetic_energy": "53% on S, 29% on Ba and 16% on Mg"}]}, "of_the_largest_n3r_over_the_permittivity": {"light_polarised": "along a", "field": "along c", "refractive_index": 2.469, "r_pm_per_V": 1.29, "electrons_part_pm_per_V": 0.41, "ions_part_pm_per_V": 0.88, "clamped_permittivity_along_the_field": 13.4, "vibrations_that_give_most": [{"frequency_cm-1": 222, "part_pm_per_V": 0.52, "kinetic_energy": "60% on S and 40% on Zr"}, {"frequency_cm-1": 52, "part_pm_per_V": 0.41, "kinetic_energy": "62% on Ba, 23% on S and 13% on Zr"}]}, "r_pm_per_V": {"r51": 2.14, "r13": 1.29, "r33": 0.78, "r23": 0.4, "r42": 0.35}, "electrons_parts_pm_per_V": {"r51": 0.5, "r13": 0.41, "r33": 0.09, "r23": -0.1, "r42": -0.12}, "ions_parts_pm_per_V": {"r51": 1.64, "r13": 0.88, "r33": 0.69, "r23": 0.5, "r42": 0.47}, "refractive_indices_for_light_polarised": {"along a": 2.469, "along b": 2.404, "along c": 2.234}}, "structure": {"cell": {"a": 4.024, "b": 17.643, "c": 12.822}, "sites": [["Ba", "4a", 0, 0.1071, 0], ["Ba", "4a", 0, 0.1303, 0.378], ["Mg", "4a", 0, 0.4456, 0.2342], ["Zr", "4a", 0, 0.212, 0.6677], ["S", "4a", 0, 0.0644, 0.6317], ["S", "4a", 0, 0.283, 0.0366], ["S", "4a", 0, 0.3073, 0.3023], ["S", "4a", 0, 0.3515, 0.684], ["S", "4a", 0, 0.498, 0.9012]], "relaxed_in": "r²SCAN+rVV10", "starting_structure": "a calculated one from the Alexandria database"}, "ground_state": {"method": "r²SCAN+rVV10", "program": "dft", "energy_above_hull_meV_per_atom": 39, "magnetic_order": "none"}, "notes_on_the_results": {"notes": ["The electrons' response keeps r²SCAN's own gap, which is about 1.4 eV on its k-mesh, though a mesh can miss the band edges. The cell is clamped, as above its acoustic resonances, so the part that a piezoelectric strain adds is left out.", "The product n³r is largest for about the same light and field as r."]}, "run_times": {"this_property": ["r²SCAN DFPT Raman tensors and χ⁽²⁾ with their ground state (18 atoms, 24 k-points, 162-point k-mesh for the density and further k-points of its own for the field's response): 5.7 min on 16 vCPUs (Intel Xeon).", "r²SCAN+rVV10 finite-difference Γ-point phonons with their ground state (18 atoms, 81 k-points): 6.3 min on 16 vCPUs (Intel Xeon).", "r²SCAN DFPT permittivity and Born charges with their ground state (18 atoms, 81 k-points, further k-points of its own for the field's response): 51 s on 16 vCPUs (AMD EPYC).", "Together these used 3.4 vCPU-hours."]}}